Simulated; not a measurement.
{"formula": "HgAl2S4", "space_group": "Fd-3m", "property": "relaxed structure and formation energy", "method": {"name": "r²SCAN", "program": "dft", "known_error": "On compounds other than oxides and halides in our tests, it missed measured formation enthalpies by 0.06 eV per atom and volumes by 1.6% on average. Its competing phases and elements may have used any of our builds. Put on one zero, their energies agreed within 0.13 meV per atom in nine of ten, but about one magnetic run in fifty ended in another state."}, "notes": ["A learned potential took the relaxation's first steps, and DFT finished it. No distortion of lower symmetry was looked for, except any that an order of spins or orbitals brings, so the crystal may be unstable against one.", "The values with spin–orbit coupling rest on a further run, with no atom moved. All the others leave it out.", "The hull is built from a list of measured and predicted phases of these elements, in the same method. Most of those were relaxed by a learned potential and then loosely by DFT, which in a few left the potential's cell as it was.", "A real form can lie above another if it is made at high pressure or temperature. DFT can also misrank two forms, as r²SCAN puts rutile above anatase, and hcp Co above bcc.", "The gap in r²SCAN is typically 20 to 30% too narrow, by our tests."], "values": {"formation_energy_eV_per_atom": -0.97, "energy_above_hull_meV_per_atom": 19, "cohesive_energy_eV_per_atom": 3.75, "band_gap_eV": 1.75, "gap_is_direct": true, "least_direct_gap_eV": 1.75, "density_g_per_cm3": 4.63, "volume_Å3_per_atom": 19.61, "magnetic_order": "none", "formation_energy_with_spin_orbit_eV_per_atom": -0.976, "band_gap_with_spin_orbit_eV": 1.72, "least_direct_gap_with_spin_orbit_eV": 1.72, "dimensions_of_bonding": 3, "is_polar": false, "nearest_neighbours_Å": {"Al–S": 2.43, "Hg–S": 2.5}, "neighbours": {"Hg": "4 S at 2.50 Å [HgS₄ tetrahedron]", "Al": "6 S at 2.43 Å [AlS₆ octahedron, angles 82 to 98°]", "S": "3 Al at 2.43 Å and 1 Hg at 2.50 Å"}, "shortest_distances_of_other_pairs_Å": {"Al–Al": 3.65}, "lowest_mixture_of_other_formulas": [{"formula": "Al2S3", "space_group": "I4_1/amd", "share_of_atoms": 0.714, "formation_energy_eV_per_atom": -1.244, "structure_is_from": "the Materials Project"}, {"formula": "HgS", "space_group": "P3_221", "share_of_atoms": 0.286, "formation_energy_eV_per_atom": -0.24, "structure_is_from": "the Materials Project"}], "energy_above_that_mixture_meV_per_atom": -13}, "measured": ["Measured: density 4.68 g/cm³ (spinel, metastable high-pressure phase, X-ray density).", "Measured on Al2HgS4 (I-4): volume 22.07 Å³/atom (diffraction)."], "structure": {"origin_choice": 2, "cell": {"a": 10.318}, "sites": [["Hg", "8a", 0.125, 0.125, 0.125], ["Al", "16d", 0.5, 0.5, 0.5], ["S", "32e", 0.265, 0.265, 0.265]], "relaxed_in": "r²SCAN", "before_relaxation": {"source": "a calculated one from the Materials Project", "space_group": "Fd-3m", "origin_choice": 2, "cell": {"a": 10.317}, "sites": [["Hg", "8a", 0.125, 0.125, 0.125], ["Al", "16d", 0.5, 0.5, 0.5], ["S", "32e", 0.2652, 0.2652, 0.2652]]}}, "notes_on_the_results": {"notes": ["Through its 4 S, Hg shares corners with 12 Al. Through its 6 S, Al shares edges with 6 Al, and corners with 6 Hg.", "The formation energy is relative to solid Hg, fcc Al and orthorhombic S₈.", "The crystal lies 19 meV per atom above another structure of this formula, a measured one (COD 1537365) in space group I-4. That structure has a formation energy of −0.988 eV per atom and 22.8 Å³ per atom, and is listed with 7 atoms in its primitive cell. On its own mesh of k-points, that structure's gap is 2.5 eV in r²SCAN.", "The relaxed crystal is itself among the listed phases, one from the Materials Project, and the Materials Project or the COD lists a sample in its space group.", "No moments survive from a start with parallel spins.", "The band gap is direct, at Γ."]}, "run_times": {"relaxation_and_ground_state": ["r²SCAN single point, 3 runs (14 atoms): from 7 s (3×3×3 k-mesh) to 14 s (4×4×4 k-mesh, spin-polarised) on 4 vCPUs (AMD EPYC), summing to 29 s.", "r²SCAN relaxation (14 atoms, 4×4×4 k-mesh, 4 steps): 11 s on 4 vCPUs (AMD EPYC).", "r²SCAN single point with band energies, 5 runs (14 atoms, 4×4×4 k-mesh): from 7 s (bands at 11 k-points) to 10 s (bands at 20 k-points) on 4 vCPUs (AMD EPYC), summing to 43 s.", "r²SCAN+SOC single point with band energies (14 atoms, 3×3×3 k-mesh, bands at 8 k-points): 7 s on 16 vCPUs (AMD EPYC).", "Together these used 7.4 vCPU-minutes."]}}